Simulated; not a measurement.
{"formula": "Cu2CdGeTe4", "space_group": "I-42m", "property": "self-trapping of a carrier as a small polaron", "of": {"carrier": "hole"}, "method": {"name": "r²SCAN+rVV10 supercell at one k-point, searched from several distortions in PBEsol, with the carrier's self-interaction avoided by taking its energy from an orbital of the distorted, neutral cell and its forces from a run with a twentieth of it", "program": "VASP 6.6.1, with our DFT code for the permittivities", "known_error": "In 34 cases in oxides and halides, of which only three were free holes, it agreed with measurement on whether a carrier traps itself."}, "notes": ["A starting distortion around a single atom was calculated for Te and Cu, and for no other element.", "The values leave out spin–orbit coupling.", "The remaining notes are on the crystal's structure and ground state.", "r²SCAN+rVV10 puts Cu's and Ag's filled d levels too high, so such a compound's gap is typically 0.6 to 1.1 eV too narrow, and can close.", "With spin–orbit coupling a gap in r²SCAN+rVV10 is usually too narrow, so it needn't be nearer the real one than the gap without."], "values": {"trapping_energy_eV": 0.0}, "structure": {"cell": {"a": 6.151, "c": 11.914}, "sites": [["Cu", "4d", 0, 0.5, 0.25], ["Cd", "2a", 0, 0, 0], ["Ge", "2b", 0, 0, 0.5], ["Te", "8i", 0.2359, 0.2359, 0.3623]], "relaxed_in": "r²SCAN+rVV10", "starting_structure": "a calculated one from the Materials Project"}, "ground_state": {"method": "r²SCAN+rVV10", "program": "our DFT code", "energy_above_hull_meV_per_atom": 13, "magnetic_order": "none"}, "notes_on_the_results": {"notes": ["The supercell has 48 atoms, and its images lie 11.4 Å apart. In that cell, at one mean-value k-point, away from Γ, VASP relaxed four starting distortions with PBEsol, in which none bound the hole, and then the likeliest of them with r²SCAN+rVV10. In r²SCAN+rVV10, at that k-point, the undistorted cell's highest filled orbital is 48% on Cu and 47% on Te, counting only what lies within spheres about the atoms.", "No self-trapped hole was found. From the likeliest starting structure it spread too far to count as localised in both functionals, even when the forces that it exerts on the atoms were artificially increased. So the trapping energy is given as 0. A large polaron, wider than the cell, isn't ruled out."]}, "run_times": {"this_property": ["Our DFT code, r²SCAN single point, 2 runs (8 atoms): 18 s (75 k-points) and 19 s (200 k-points) on 4 vCPUs (Intel Xeon).", "Our DFT code, r²SCAN single point with band energies, 4 runs (8 atoms, 5×5×5 k-mesh): from 10 s (bands at 7 k-points) to 23 s (bands at 70 k-points) on 4 vCPUs (Intel Xeon), summing to 64 s.", "Our DFT code, r²SCAN DFPT permittivity and Born charges with their ground state (8 atoms, 32 k-points): 5.6 min on 4 vCPUs (AMD EPYC 9R45).", "Our DFT code, r²SCAN DFPT Γ-point phonons with their ground state (8 atoms, 32 k-points): 66 min on 4 vCPUs (AMD EPYC 7R43)."]}}